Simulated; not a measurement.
{"formula": "Cs2FeSnBr6", "space_group": "Immm", "property": "refractive index and optical absorption", "method": {"name": "r²SCAN+U+rVV10 by independent particles, moved to HSE06's gap, without excitons, local fields, phonons or spin–orbit coupling", "program": "dft", "known_error": "We have no test on magnets, and in our tests on 54 other crystals with direct gaps over 1.2 eV, it missed the refractive index measured below the gap by 3% on average."}, "notes": ["In a magnet one shift for all transitions is crude, and those within an ion's own shell, which colour many such crystals, are missing.", "The onsets share the error of HSE06's gap. In our tests on 44 magnetic insulators of 3d metals, HSE06 missed the measured gap, mostly an edge of absorption, by 0.7 eV on average, and was usually too wide.", "The remaining notes are on the crystal's structure and ground state.", "In our tests on five chlorides and bromides, the gap in r²SCAN with a U was up to 1.5 eV too narrow.", "r²SCAN+U+rVV10 can choose the wrong magnetic order, or give one to a crystal that really has none.", "With a U, an order of the d orbitals can distort a crystal far more than it really does."], "caution": "Some of these results are doubtful; see the notes after them.", "values": {"refractive_index_at_long_wavelengths": 2.08, "electronic_permittivity": 4.32, "refractive_index_at_589_nm": 2.23, "refractive_index_at_589_nm_by_polarisation": {"along a": 2.24, "along b": 2.23, "along c": 2.22}, "abbe_number": null, "onset_of_direct_absorption_at_1_per_μm_eV": 2.75, "onset_above_band_gap_eV": 0.12, "onset_of_direct_absorption_at_10_per_μm_eV": 2.96, "direct_absorption_at_589_nm_per_μm": 0, "efficiency_of_an_ideal_solar_cell_0.5_μm_thick_by_direct_absorption_percent": 7.5}, "structure": {"cell": {"a": 7.787, "b": 7.828, "c": 11.092}, "sites": [["Cs", "4i", 0, 0, 0.2495], ["Fe", "2b", 0, 0.5, 0.5], ["Sn", "2d", 0.5, 0, 0.5], ["Br", "4j", 0.5, 0, 0.2387], ["Br", "8n", 0.2632, 0.2374, 0]], "relaxed_in": "r²SCAN+U+rVV10 (U = 2.5 eV on Fe)", "starting_structure": "a calculated one from the Open Quantum Materials Database"}, "ground_state": {"method": "r²SCAN+U+rVV10", "program": "dft", "energy_above_hull_meV_per_atom": 22, "magnetic_order": "antiferromagnetic"}, "notes_on_the_results": {"notes": ["Every transition is moved up by 0.47 eV, which makes the least direct gap 2.75 eV, as in HSE06. The band gap in HSE06 is 2.63 eV, and without phonons nothing is absorbed between the two.", "The transition across r²SCAN+U+rVV10's least direct gap is weak: its Kane energy 2|p|²/m is 0.51 eV, as a mean over polarisations (0.00 along a, 0.35 along b and 1.2 along c). The first transition at that point whose mean Kane energy is 1 eV or more lies 0.92 eV higher.", "The polarisations' onsets lie close together: their spread, from where one reaches 1 per μm to where all do, is 0.02 eV.", "Up to 10 eV, the mean ε₂, smoothed by 0.1 eV, has peaks of 4.5 at 4.7 eV and 4.7 at 8.3 eV.", "The mean index rises by 0.1809 from 656 to 486 nm, for an Abbe number of 6.8, which doesn't count, since the crystal absorbs at or near those wavelengths.", "Sunlight (AM1.5G) offers 4.7 mA/cm² above the band gap of 2.63 eV, of which a film 500 nm thick on a mirror, with no reflection at its front, absorbs 3.5 by direct transitions. With only the radiative loss of a perfect absorber with that gap, a film's efficiency would be 7.5%.", "The order of its spins splits polarisations that the given structure makes alike, so the spread of the onsets is unsure, and the birefringence may owe something to that order.", "The remaining notes are on the crystal's structure and ground state.", "The crystal's structure is within 0.1 Å of space group Fm-3m.", "The crystal's relaxation began in space group Fm-3m with 10 atoms in the primitive cell, and didn't keep that symmetry."]}, "run_times": {"this_property": ["HSE06 single point with band energies (20 atoms, 15 k-points, bands at 7 k-points, spin-polarised): 65 s on 32 vCPUs (Intel Xeon).", "r²SCAN+U+rVV10 single point with independent-particle optics (20 atoms, 64 k-points, 216 bands, k·p interpolation between the k-points, spin-polarised): 2.5 min on 16 vCPUs (Intel Xeon).", "r²SCAN+U+rVV10 single point with independent-particle optics (20 atoms, 64 k-points, 1 k-point for the optics, 50 empty bands, spin-polarised): 37 s on 16 vCPUs (AMD EPYC).", "Together these used 84 vCPU-minutes."]}}